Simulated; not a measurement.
{"formula": "BiCuSF2", "space_group": "Cmcm", "property": "Seebeck coefficient against doping and temperature", "of": {"carriers": "holes"}, "method": {"name": "Boltzmann equation at a constant relaxation time, on HSE06's bands with spin–orbit coupling, as our own script fitted them to its levels and r²SCAN's", "program": "The DFT code and BoltzTraP2 26.3.1", "known_error": "In our only tests with gaps over 1 eV in r²SCAN, on three oxides and TiCoSb, whose gaps reach 2.2 eV, it fell short of all 14 measured coefficients, typically by a third."}, "notes": ["BoltzTraP2 interpolated the bands from 150 k-points that symmetry leaves distinct, and misses further points near the edges by about 1 meV.", "Each mass is that of one parabolic band with as many holes and the same conductivity or Seebeck coefficient.", "The values without an axis are for grains of all orientations side by side.", "While one sign of carrier conducts, the coefficient depends on how the relaxation time changes with energy, and not on its length. The second set of values has scattering in proportion to the density of states, which in doped crystals missed measurements by more, nearly always falling short, and sometimes had the wrong sign.", "Doping only moves the Fermi level in the static crystal's bands, which is crude at 10²¹ per cm³. Phonon drag and polarons are left out, and whether the crystal can be so doped or so heated isn't calculated.", "The remaining notes are on the crystal's structure and ground state.", "r²SCAN puts Cu's and Ag's filled d levels too high, so such a compound's gap is typically 1 to 2 eV too narrow, and can close.", "With spin–orbit coupling a gap in r²SCAN is usually too narrow, so it needn't be nearer the real one than the gap without."], "values": {"net_doping_per_cm3": [1e+18, 1e+19, 1e+20, 1e+21], "seebeck_coefficient_microvolt_per_K": {"300 K": [478, 284, 119, 79], "600 K": [624, 428, 249, 141], "900 K": [731, 534, 342, 186]}, "seebeck_coefficient_with_scattering_by_density_of_states_microvolt_per_K": {"300 K": [418, 224, 57, -58], "600 K": [522, 325, 137, -6], "900 K": [603, 405, 211, 46]}, "seebeck_coefficient_by_axis_microvolt_per_K": {"a": {"300 K": [478, 284, 115, 46], "600 K": [599, 402, 218, 89], "900 K": [684, 486, 293, 129]}, "b": {"300 K": [464, 268, 98, 87], "600 K": [614, 418, 245, 185], "900 K": [763, 566, 378, 240]}, "c": {"300 K": [484, 290, 136, 116], "600 K": [673, 478, 301, 182], "900 K": [780, 582, 389, 217]}}, "conductivity_over_relaxation_time_1e18_per_ohm_m_s": {"300 K": [0.036, 0.36, 3.1, 14], "600 K": [0.023, 0.23, 2.0, 13], "900 K": [0.015, 0.15, 1.4, 11]}, "conductivity_over_relaxation_time_by_axis_1e18_per_ohm_m_s": {"a": {"300 K": [0.068, 0.67, 5.9, 21], "600 K": [0.04, 0.39, 3.5, 17], "900 K": [0.022, 0.21, 2.0, 13]}, "b": {"300 K": [0.013, 0.12, 0.97, 2.8], "600 K": [0.007, 0.069, 0.59, 3.5], "900 K": [0.0047, 0.047, 0.45, 3.8]}, "c": {"300 K": [0.028, 0.28, 2.5, 18], "600 K": [0.022, 0.22, 2.1, 18], "900 K": [0.018, 0.18, 1.8, 16]}}, "fermi_level_below_the_valence_band_top_eV": {"300 K": [-0.08, -0.02, 0.07, 0.2], "600 K": [-0.24, -0.12, 0.01, 0.17], "900 K": [-0.45, -0.27, -0.08, 0.12]}, "conductivity_mass_in_electron_masses": {"300 K": [0.78, 0.79, 0.9, 2.0], "600 K": [1.2, 1.2, 1.4, 2.2], "900 K": [1.9, 1.9, 2.0, 2.5]}, "seebeck_mass_in_electron_masses": {"300 K": [0.89, 0.89, 0.96, 2.7], "600 K": [1.4, 1.4, 1.6, 2.8], "900 K": [2.1, 2.1, 2.2, 2.8]}, "highest_power_factor_over_relaxation_time_1e10_W_per_m_K2_s": {"300 K": 8.7, "600 K": 25, "900 K": 38}, "doping_at_that_power_factor_per_cm3": {"300 K": 1e+21, "600 K": 1e+21, "900 K": 1e+21}, "seebeck_coefficient_at_that_power_factor_microvolt_per_K": {"300 K": 79, "600 K": 141, "900 K": 186}, "with_a_coefficient_of_at_least_100_microvolt_per_K": {"highest_power_factor_over_relaxation_time_1e10_W_per_m_K2_s": {"300 K": 4.5}, "doping_at_that_power_factor_per_cm3": {"300 K": 9e+19}, "seebeck_coefficient_at_that_power_factor_microvolt_per_K": {"300 K": 128}}, "gap_of_these_bands_eV": 2.45}, "structure": {"cell": {"a": 3.864, "b": 12.629, "c": 7.251}, "sites": [["Bi", "4c", 0, 0.2607, 0.25], ["Cu", "4a", 0, 0, 0], ["S", "4c", 0, 0.913, 0.25], ["F", "8f", 0, 0.3142, 0.5604]], "relaxed_in": "r²SCAN", "starting_structure": "a calculated one from the Open Quantum Materials Database"}, "ground_state": {"method": "r²SCAN", "program": "dft", "energy_above_hull_meV_per_atom": 72, "magnetic_order": "none"}, "notes_on_the_results": {"notes": ["The bands are r²SCAN's, corrected by a fit to HSE06's own levels at 54 k-points. Near the edges the fit misses a point that is left out of it by about 9 meV, on average.", "The bands have a gap of 2.45 eV, against a gap of 1.58 eV in r²SCAN with spin–orbit coupling.", "Within 0.3 eV of their top, the valence bands have maxima at Γ (one valley) and at the zone-boundary point k = (0.5, 0.5, 0) (one valley, 0.19 eV lower). Here k is in the reciprocal axes of the conventional cell. Valleys with a barrier of under 15 meV between them count as one.", "The highest power factor is sought among the dopings of 10¹⁷ to 10²¹ per cm³ that give the coefficient the carriers' own sign, and leave the Fermi level within 0.5 eV of the gap. At 300, 600 and 900 K it is still rising at one of those limits. At 300 K its coefficient is under 100 μV/K in size, so the carriers' own conduction of heat would leave a poor thermoelectric."]}, "run_times": {"this_property": ["r²SCAN+SOC single point with band energies, 5 runs (10 atoms, 48 k-points): from 5 s (bands at 12 k-points) to 13 s (bands at 95 k-points) on 16 vCPUs (AMD EPYC), summing to 47 s.", "Gaussian-process model of a hybrid's correction to the bands, 4 runs: 2 s each on 4 vCPUs (AMD EPYC), summing to 8 s.", "HSE06+SOC single point with band energies, 3 runs (10 atoms, 36 k-points, light settings): from 49 s (bands at 12 k-points) to 60 s (bands at 18 k-points) on 16 vCPUs (AMD EPYC), summing to 2.6 min.", "BoltzTraP2, band interpolation and Boltzmann transport (10 atoms, 7 bands, 150 irreducible k-points): 6 s on 4 vCPUs (AMD EPYC).", "BoltzTraP2, band interpolation and search for valleys (10 atoms, 7 bands, 150 irreducible k-points): 4 s on 4 vCPUs (AMD EPYC).", "Together these used 56 vCPU-minutes."]}}